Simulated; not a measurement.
{"formula": "Sr7Sn3N2", "space_group": "Cmmm", "property": "electric field gradients and quadrupole couplings", "method": {"name": "r²SCAN", "program": "dft", "known_error": "In our tests on 74 crystals, 83 quadrupole couplings of various elements lay typically 10% from the measured ones, and within 25% four times in five, though small ones can be far off."}, "notes": ["The gradients are for atoms at rest. Vzz is the tensor's principal value of largest size. A coupling is the size of eQVzz/h, for the isotope's tabulated quadrupole moment Q (Stone, IAEA, INDC(NDS)-0833, 2021). A site's number counts its element's sites in the structure's order.", "Spin–orbit coupling is left out, which can move the gradients at and beside Sn. In our tests it moved some heavy elements' by next to nothing, and Bi's in Bi₂Se₃ by over half."], "values": {"sites": {"Sr1": {"Vzz_1e21_V_per_m2": -13.1, "asymmetry": 0.03, "isotope": "87Sr", "quadrupole_coupling_size_MHz": 96.8, "highest_NQR_line_MHz": 16.1}, "Sr2": {"Vzz_1e21_V_per_m2": -10.4, "asymmetry": 0.34, "isotope": "87Sr", "quadrupole_coupling_size_MHz": 76.5, "highest_NQR_line_MHz": 12.6}, "Sr3": {"Vzz_1e21_V_per_m2": -18.9, "asymmetry": 0.01, "isotope": "87Sr", "quadrupole_coupling_size_MHz": 140, "highest_NQR_line_MHz": 23.3}, "Sr4": {"Vzz_1e21_V_per_m2": -16.7, "asymmetry": 0.12, "isotope": "87Sr", "quadrupole_coupling_size_MHz": 123, "highest_NQR_line_MHz": 20.6}, "Sn1": {"Vzz_1e21_V_per_m2": 2.99, "asymmetry": 0.34}, "Sn2": {"Vzz_1e21_V_per_m2": -27.1, "asymmetry": 0.48}, "N": {"Vzz_1e21_V_per_m2": 0.99, "asymmetry": 0.29, "Vzz_axis": "along c (towards a neighbouring Sr)", "isotope": "14N", "quadrupole_coupling_size_MHz": 0.488, "highest_NQR_line_MHz": 0.401}}}, "structure": {"cell": {"a": 5.16, "b": 25.616, "c": 5.284}, "sites": [["Sr", "2a", 0, 0, 0], ["Sr", "4i", 0, 0.1991, 0], ["Sr", "4i", 0, 0.4024, 0], ["Sr", "4j", 0, 0.0964, 0.5], ["Sn", "2c", 0.5, 0, 0.5], ["Sn", "4j", 0, 0.2886, 0.5], ["N", "4i", 0, 0.1047, 0]], "relaxed_in": "r²SCAN", "starting_structure": "a calculated one from the Open Quantum Materials Database"}, "ground_state": {"method": "r²SCAN", "program": "dft", "energy_above_hull_meV_per_atom": 0, "magnetic_order": "none"}, "notes_on_the_results": {"notes": ["By Löwdin's projections, N's p orbital along the axis of Vzz holds 1.39 electrons, and the two across it 1.42 each on average. These counts move charge from anions to cations, so they compare only between sites with like neighbours, and to about 0.03 electron. In our tests an imbalance of under 0.2 electron followed the gradient poorly.", "At Sr1, Sr2, Sr3, Sr4, Sn1 and Sn2, a coarser mesh of k-points may change the gradient by up to a quarter, or by 0.04 × 10²¹ V/m² where it is small."]}, "run_times": {"this_property": ["r²SCAN single point with electric field gradients (12 atoms, 560 k-points): 16 s on 16 vCPUs (AMD EPYC).", "r²SCAN single point with electric field gradients (12 atoms, 240 k-points): 33 s on 4 vCPUs (AMD EPYC).", "r²SCAN single point (12 atoms, 240 k-points): 70 s on 4 vCPUs (AMD EPYC).", "Together these used 11 vCPU-minutes."]}}